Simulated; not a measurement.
{"material": "amorphous TiO₂ on 4H-SiC", "family": "amorphous insulators on GaN and silicon carbide", "design": {"channel": "4H-SiC", "host": "Ti", "guest": null, "share": 0.3, "nitrogen": 0}, "what": "band alignment of amorphous TiO₂ on 4H-SiC(0001)", "method": "The line-up is the mean of 10 stacks in r²SCAN, and the insulator's edges are the median of 6 vibrating cells in dielectric-dependent PBE0. All were quenched with the learned potential PET-MAD. The channel's edges are HSE06's, with spin–orbit coupling. The code is our DFT code, but for the channel's lattice and spin–orbit shift and the permittivity, which are VASP's. The interfaces are abrupt, with no interlayer. A stack has a gap if r²SCAN gives it over 0.3 eV at its one k-point. The others are averaged in, and the barriers are unsound if they are the majority. VASP is version 6.6.1, in our patched build r9 for the channel, and our patched build r10 for the permittivity. Stacks and cells of the glass are tested by their structures, with limits of our own, and those that fail are left out of the means. A stack fails if no chain of bonds leads through its insulator, if it holds a molecule of N₂, or if it partly crystallised. A cell of the glass fails for either of the last two reasons, and also counts as partly crystallised if neighbouring cations' bond-order vectors q₆ overlap by over 0.5 on average. One with a bond between two anions is also run in r²SCAN on 2×2×2 k-points, and fails unless it has a gap of at least 0.5 eV there. Any that fail several tests are counted under only one. The method's own check against measurements was made without these tests. In 4 of the 6 cells of the glass that count, the conduction edge passes over a different number of empty levels in the snapshot than at rest, so its shift with the vibrations is partly a change of level. PET-MAD gives forces in two ways, as the gradient of its energy and by a quicker direct prediction, which needn't agree with it. The glass alone was quenched with the gradient. The stacks, and the glasses in the method's own check against measurements, were quenched with the direct forces. On average, the middles of the stacks' films are 89% as dense as the glass. The optical permittivity is from r²SCAN in VASP.", "check_against_measurements": {"summary": "Barriers for holes were compared with 18 photoemission values from three groups, mostly of simple oxides on GaN. A change of insulator within one group's values was 0.63 eV off, against 1.03 eV for predicting no change, but among the metal oxides alone it was hardly better than predicting no change. Barriers for electrons failed the same check (1.6 eV off, no better than no change), and oxynitrides, the interface's own dipole and the other properties are unchecked.", "properties": {"barrier for holes": {"bar": "missed, with an error in a change of 0.63 eV, where 0.5 was allowed and predicting no change gives 1.03", "least_change_taken_as_resolved": "0.65 eV"}}, "failed": {"barrier for electrons": "an error in a change of 1.63 eV, against a bar of 0.50 and 1.60 for predicting no change"}}, "known_limit": "Against 12 measured cases on GaN and SiC, ten of this method's conduction edges were within about 0.8 eV, as often high as low. MgO's was about 3 eV too low, and that of an oxide of Al and Ti 1.5 eV too high. So a change in the barrier for electrons between insulators was no better than predicting none.", "caveats": ["By our own rule, a cell is partly crystallised if its cations' strongest Bragg peak is over half a perfect crystal's. Glassy ones have 0.15 to 0.4 of it, and some lie between.", "The hybrid's gaps of these glasses can miss those of real films by about 2 eV either way. Silica's is 9.9 eV against a measured 8.9 (Afanas'ev and Stesmans, 2000), and MgO's barriers on GaN are 2.3 eV for holes and 0.1 for electrons, against a measured 1.2 and 2.8 (Supardan and colleagues, 2019)."], "percent_of_stacks_with_a_gap": 100.0, "channel_gap_ev": 3.137, "values": {"electron_barrier_ev": -0.215, "hole_barrier_ev": 1.894, "insulator_gap_ev": 4.816, "density_g_cm3": 3.211, "optical_permittivity": 4.547}, "standard_errors_of_sampling": {"electron_barrier_ev": 0.057, "hole_barrier_ev": 0.074, "insulator_gap_ev": 0.05, "density_g_cm3": 0.07, "optical_permittivity": 0.113}, "tests_of_the_structures": {"stacks": {"calculated": 10, "passed": 10}, "cells_of_the_glass": {"calculated": 6, "passed": 6}}, "definitions": "The barrier for holes is the channel's valence edge less the insulator's, and that for electrons is the insulator's conduction edge less the channel's. By our own rule, the glass's valence edge passes over one filled level for every 20 anions, which in oxides usually puts it 0.2 to 0.7 eV under the highest, and with nitrogen can put it further. Its conduction edge passes over up to as many empty levels that are spread over fewer than ten atoms.", "run_times": ["r²SCAN and HSE06 on the channel's crystal in our DFT code (8 atoms): 8 s on 16 vCPUs (Intel Xeon).", "melt and quench of the insulator on the channel with PET-MAD, 10 runs (276 atoms): 699 to 2,722 s each on 16 vCPUs (AMD EPYC, Intel Xeon).", "r²SCAN relaxation of the stack in our DFT code, 10 runs (372 atoms): 175 to 403 s each on 16 vCPUs (AMD EPYC, Intel Xeon).", "melt, quench and vibrations of the glass with PET-MAD, on its energy's gradient, 6 runs (105 atoms): 2,261 to 3,244 s each on 4 vCPUs (Intel Xeon).", "r²SCAN relaxation of the glass in our DFT code, 6 runs (105 atoms): 160 to 539 s each on 16 vCPUs (AMD EPYC).", "levels of the glass in our DFT code, once with HSE06 and twice with dielectric-dependent PBE0, 6 runs (105 atoms): 272 to 1,364 s each on 16 vCPUs (AMD EPYC, Intel Xeon)."]}